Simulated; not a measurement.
{"formula": "Sn5Se4", "space_group": "P2_1/c", "property": "orbital make-up of the electronic states", "method": {"name": "r²SCAN+rVV10, with Löwdin's projections of the states", "program": "our DFT code", "known_error": "In our tests on 61 crystals, our DFT code and VASP agreed within 0.05 eV on a centre and 1 point on a share nine times in ten, but another choice of orbitals often changes a share by 10 to 60% of itself, and typically moves a centre by 0.1 eV, or by 0.3 for an early metal's d and 0.7 for a metal's p."}, "notes": ["Our DFT code projects the states on free atoms' orbitals, made orthogonal by Löwdin's method, and our own script averages over energy, so counts and shares are approximate.", "A shell's centre is the mean energy of the middle 80% of its filled states, over all its element's atoms, and its marks are the means around their 10% and 90% points. Its count includes its share of the bonds, so a formally empty shell has one too.", "Energies are from the valence-band top, and states are counted down to −17 eV. A shell may have gaps between its marks, so its centre is a mean and needn't be a level. Weight in a distant band can pull a mark far out, and the centre too.", "The shares of the highest filled and the lowest empty state are means over any states that are degenerate with them. Those within 0.3 eV can differ, since a flatter band nearby can outweigh that state.", "The rest of the states lies in shells that aren't named, such as most elements' outer s, or in no orbital, as between the atoms.", "These states are calculated without spin–orbit coupling, which would split Se 4p and Sn 5p."], "caution": "The crystal's structure or ground state is in some doubt; see the notes after the results.", "structure": {"cell": {"a": 7.654, "b": 5.778, "c": 12.435, "beta": 109.32}, "sites": [["Sn", "2a", 0, 0, 0], ["Sn", "4e", 0.1825, 0.173, 0.7028], ["Sn", "4e", 0.3553, 0.7354, 1.0292], ["Se", "4e", 0.0967, 0.1333, 0.372], ["Se", "4e", 0.4298, 0.6148, 0.343]], "relaxed_in": "r²SCAN+rVV10", "starting_structure": "a calculated one from the Open Quantum Materials Database"}, "values": {"filled_shells": {"Sn 5s": {"electrons_per_atom": 1.7, "centre_eV": -6.59, "lower_mark_eV": -10.0, "upper_mark_eV": -1.5}, "Sn 5p": {"electrons_per_atom": 2.1, "centre_eV": null, "lower_mark_eV": null, "upper_mark_eV": -0.9}, "Se 4p": {"electrons_per_atom": 4.5, "centre_eV": -3.15, "lower_mark_eV": -6.5, "upper_mark_eV": -1.3}}, "shares_within_0.3_eV_of_the_valence_band_top_percent": {"Sn 5p": 52, "Se 4p": 25, "Sn 5s": 21, "the rest": 3}, "shares_within_0.3_eV_of_the_conduction_band_bottom_percent": {"Sn 5p": 60, "Se 4p": 19, "Sn 5s": 14, "the rest": 7}, "shares_of_the_highest_filled_state_percent": {"Sn 5p": 53, "Se 4p": 23, "Sn 5s": 21, "the rest": 2}, "shares_of_the_lowest_empty_state_percent": {"Sn 5p": 66, "Se 4p": 20, "Sn 5s": 9, "the rest": 6}}, "ground_state": {"method": "r²SCAN+rVV10", "program": "our DFT code", "energy_above_hull_meV_per_atom": 97, "magnetic_order": "none"}, "notes_on_the_results": {"notes": ["Part of Sn 5p lies far down, among the s bands, which pull its lower mark down to −10.9 eV, and can pull its centre too, which comes out at −3.69 eV, so neither is given as a value.", "The remaining notes are on the crystal's structure and ground state.", "The crystal's relaxation moved far from the starting structure.", "In r²SCAN+rVV10, a gap as narrow as this crystal's is often half the real one, or less."]}, "run_times": {"this_property": ["Our DFT code, r²SCAN+rVV10 single point with density of states (18 atoms, 60 k-points, 400-point k-mesh for the density of states): 91 s on 16 vCPUs (AMD EPYC)."]}}